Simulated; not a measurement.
{"series": "The resistivity of foreign atoms on the Si site of HfSi", "what_changes": "the foreign element", "about": "These values are gathered from the members' own records, and the series may have further members that aren't given here. A pair of members is compared in the methods that have both. The methods disagree on it if two put it in opposite orders, each by more than any stated margin, and it's otherwise too close to tell if one is within that margin. Signs are counted likewise. A percentage is null where the mean size is within the margin. Agreement between methods doesn't show that they're right.", "quantities": [{"quantity": "the added resistivity in the dilute limit, in µΩ·cm per at.%, as a mean over directions", "methods_and_checks": ["The cold residual resistivity of a lone relaxed defect, by plane-wave PAW DFT, with no spin–orbit coupling. This method passed its lab check on elemental metals. The main method differed from the measured residual resistivities of 67 solutes and vacancies, in 12 elemental metals, by 30% on average, where our limit for passing is 35%. The 6 vacancies were off by a factor of 1.6 on average (5 too high), and the 12 solutes in cobalt by a factor of 1.6 on average (11 too low). The worst was a magnetic solute, too low by a factor of 4.9 in r²SCAN, but within a quarter in three other functionals. The main method differed from 6 less certain values, among them Ru's only two, by a factor of 2.3 on average. We found no measurement for Rh, Ir or a compound."], "members": [{"member": "C", "note": "Defects add very much in this crystal, as they do in semimetals. The value is only the slope at vanishing concentration, with the pure, cold crystal's Fermi level. A whole at.% would shift and blur the bands, and may add far less, as it may at room temperature. Spin–orbit coupling, which these values lack, raises the small cell's by 35%.", "r²SCAN": 15.5, "PBEsol": 14.8, "RPBE": 17.1, "LAK": 17.6}, {"member": "N bound to a vacancy on the Si site", "note": "Defects add very much in this crystal, as they do in semimetals. The value is only the slope at vanishing concentration, with the pure, cold crystal's Fermi level. A whole at.% would shift and blur the bands, and may add far less, as it may at room temperature. Spin–orbit coupling, which these values lack, raises the small cell's by 43%.", "r²SCAN": 39.8, "PBEsol": 38.9, "RPBE": 40.0, "LAK": 41.6}, {"member": "O bound to a vacancy on the Si site", "note": "Defects add very much in this crystal, as they do in semimetals. The value is only the slope at vanishing concentration, with the pure, cold crystal's Fermi level. A whole at.% would shift and blur the bands, and may add far less, as it may at room temperature. Spin–orbit coupling, which these values lack, raises the small cell's by 40%.", "r²SCAN": 39.5, "PBEsol": 38.6, "RPBE": 40.8, "LAK": 43.2}, {"member": "Cl bound to a vacancy on the Si site", "note": "Defects add very much in this crystal, as they do in semimetals. The value is only the slope at vanishing concentration, with the pure, cold crystal's Fermi level. A whole at.% would shift and blur the bands, and may add far less, as it may at room temperature. Spin–orbit coupling, which these values lack, raises the small cell's by 48%.", "r²SCAN": 34.0, "PBEsol": 32.6, "RPBE": 35.7, "LAK": 38.1}], "agreement": {"margin": 0.1, "all methods": {"on_each_member's_sign": {"agree": 4, "disagree": 0}, "on_each_pair's_order": {"agree": 5, "disagree": 1}}, "PBEsol against r²SCAN": {"on_each_member's_sign": {"agree": 4, "disagree": 0}, "on_each_pair's_order": {"agree": 6, "disagree": 0}, "mean_difference": -0.975, "mean_absolute_difference_as_percent_of_the_mean_size": 3.0, "mean_absolute_difference_in_changes_between_members_as_percent_of_their_mean_size": 2.7}, "RPBE against r²SCAN": {"on_each_member's_sign": {"agree": 4, "disagree": 0}, "on_each_pair's_order": {"agree": 5, "disagree": 1}, "mean_difference": 1.2, "mean_absolute_difference_as_percent_of_the_mean_size": 3.7, "mean_absolute_difference_in_changes_between_members_as_percent_of_their_mean_size": 6.1}, "LAK against r²SCAN": {"on_each_member's_sign": {"agree": 4, "disagree": 0}, "on_each_pair's_order": {"agree": 5, "disagree": 1}, "mean_difference": 2.93, "mean_absolute_difference_as_percent_of_the_mean_size": 9.1, "mean_absolute_difference_in_changes_between_members_as_percent_of_their_mean_size": 10.8}}}]}